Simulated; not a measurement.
{"formula": "Rb2GaWF6", "space_group": "Fm-3m", "property": "effective masses", "method": {"name": "r²SCAN+U without spin–orbit coupling or phonons, as the bare bands' conductivity masses, averaged over each edge's carriers at 300 K", "program": "The DFT code and BoltzTraP2 26.3.1"}, "notes": ["The distance to the next band is the least at one k-point, among the states within 0.1 eV of the edge.", "The masses are averaged over magnetic domains.", "Spin–orbit coupling on its heavy atoms can change the masses markedly.", "The moments are held in their order, which a real crystal may have lost at 300 K. Another order, even of nearly the same energy, can halve or double a heavy mass.", "Values are capped at 50 mₑ. A heavier mass is only rough, and the interpolation's noise can make it far too light.", "These masses can depend strongly on the U, and with the same U two codes differed by a quarter in one of our tests. Real carriers in such a crystal may hop as small polarons, which are left out.", "The remaining notes are on the crystal's structure and ground state.", "The gap in r²SCAN+U may be too narrow, but a U on Mo or W can also open a gap in a crystal that is really a metal.", "The magnetic orders were compared without spin–orbit coupling, which is strong on W, and can change which is lowest.", "r²SCAN+U can choose the wrong magnetic order, or give one to a crystal that really has none."], "caution": "Some of these results are doubtful; see the notes after them.", "values": {"electron_mass_mₑ": 1.8, "electron_density_of_states_mass_mₑ": 5.5, "effective_density_of_conduction_states_at_300_K_per_cm3": 3.2e+20, "distance_to_the_next_conduction_band_of_its_spin_eV": 0.13, "hole_mass_mₑ": "over 50", "hole_density_of_states_mass_mₑ": 34, "effective_density_of_valence_states_at_300_K_per_cm3": 5e+21, "distance_to_the_next_valence_band_of_its_spin_eV": 0.0}, "structure": {"cell": {"a": 9.032}, "sites": [["Rb", "8c", 0.25, 0.25, 0.25], ["Ga", "4a", 0, 0, 0], ["W", "4b", 0.5, 0.5, 0.5], ["F", "24e", 0.2705, 0, 0]], "relaxed_in": "r²SCAN+U (U = 3 eV on W)", "starting_structure": "a calculated one from the Alexandria database"}, "ground_state": {"method": "r²SCAN+U", "program": "dft", "energy_above_hull_meV_per_atom": 260, "magnetic_order": "antiferromagnetic", "kind_of_order_is_decided_in_this_method": false}, "notes_on_the_results": {"notes": ["Holes: 51 mₑ in all directions. Their density-of-states mass, with all bands and valleys, is 34.0 mₑ. At the edge's own wavevector, the next band of its spin lies 0.01 eV lower. Among the states within 0.1 eV of the edge, that vertical distance falls to zero.", "The magnetic cell is twice as large as the crystal's primitive cell. That folds the bands, so the next band can be the same one, brought from another wavevector.", "The remaining notes are on the crystal's structure and ground state.", "The lowest calculated mixture of competing phases rests on the fitted energy of W, with which that metal's compounds are usually off by 0.1 eV for each of its atoms, and seldom by over 0.3. Alloys and other metal-rich compounds of W are left out in r²SCAN+U, and one of them might lower the mixture.", "The magnetic order is undecided, since the lowest states are too close to rank with confidence.", "The gap depends on the order: in r²SCAN+U and on the same k-points, another state, with a net moment of 3.0 μB per formula unit, has a gap that is 0.10 eV narrower."], "on_the_method": {"known_error": "We have no test on magnets or on bands as narrow as its holes', whose masses depend strongly on the functional and the U, and whose real carriers often hop as small polarons."}}, "run_times": {"this_property": ["r²SCAN+U single point with band energies, 6 runs (20 atoms, 108 k-points, spin-polarised): from 15 s (bands at 1 k-point) to 1.8 min (bands at 320 k-points) on 16 vCPUs, summing to 5.4 min.", "BoltzTraP2, band interpolation and Boltzmann transport (20 atoms, 10 bands, 430 irreducible k-points): 5 s on 4 vCPUs (AMD EPYC).", "Together these used 87 vCPU-minutes."]}}